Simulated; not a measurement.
{"formula": "CaCoTa2N4", "space_group": "Cmcm", "property": "relaxed structure and formation energy", "method": {"name": "r²SCAN", "program": "dft", "known_error": "On magnetic metals in our tests, it missed measured formation enthalpies by 0.08 eV per atom and volumes by 2% on average. Its competing phases and elements may have used any of our builds. Put on one zero, their energies agreed within 0.13 meV per atom in nine of ten, but about one magnetic run in fifty ended in another state."}, "notes": ["A learned potential took the relaxation's first steps, and DFT finished it. No distortion of lower symmetry was looked for, except any that an order of spins or orbitals brings, so the crystal may be unstable against one.", "The values with spin–orbit coupling rest on a further run, with no atom moved and the spins started along c. All the others leave it out.", "The hull is built from a list of measured and predicted phases of these elements, in the same method. Most of those were relaxed by a learned potential and then loosely by DFT, which in a few left the potential's cell as it was.", "In our tests the cohesive energies of 22 transition metals missed by 0.4 eV per atom on average, and a compound carries its elements' errors in proportion.", "A label such as N1 counts that element's sites, in the structure's order.", "Our list of phases has no other structure of this formula, so none was compared.", "r²SCAN can give a metal moments that are too large, or that the real one lacks, and can choose the wrong order.", "r²SCAN puts the magnetic metals Cr, Fe and Co too low in energy beside many of their compounds, so this crystal's energy above the hull may be too high."], "caution": "Some of these results are doubtful; see the notes after them.", "structure": {"cell": {"a": 3.11, "b": 10.601, "c": 10.805}, "sites": [["Ca", "4c", 0, 0.1085, 0.25], ["Co", "4c", 0, 0.8392, 0.25], ["Ta", "8f", 0, 0.3693, 0.0556], ["N", "4a", 0, 0, 0], ["N", "4c", 0, 0.443, 0.25], ["N", "8f", 0, 0.2705, 0.6071]], "relaxed_in": "r²SCAN", "before_relaxation": {"source": "a calculated one from the Alexandria database", "space_group": "Cmcm", "cell": {"a": 3.103, "b": 10.675, "c": 10.862}, "sites": [["Ca", "4c", 0, 0.1088, 0.25], ["Co", "4c", 0, 0.841, 0.25], ["Ta", "8f", 0, 0.3686, 0.0572], ["N", "4a", 0, 0, 0], ["N", "4c", 0, 0.4425, 0.25], ["N", "8f", 0, 0.2699, 0.6083]]}}, "values": {"formation_energy_eV_per_atom": -1.094, "energy_above_hull_meV_per_atom": 126, "cohesive_energy_eV_per_atom": 6.33, "band_gap_eV": 0.0, "states_at_fermi_level_per_eV_per_atom": 0.06, "unenhanced_sommerfeld_coefficient_mJ_per_K2_per_mol_of_atoms": 0.13, "density_g_per_cm3": 9.64, "volume_Å3_per_atom": 11.13, "magnetic_order": "antiferromagnetic", "kind_of_order_is_decided_in_this_method": true, "net_moment_μB_per_formula_unit": 0.0, "formation_energy_with_spin_orbit_eV_per_atom": -1.088, "band_gap_with_spin_orbit_eV": 0.0, "states_at_fermi_level_with_spin_orbit_per_eV_per_atom": 0.06, "dimensions_of_bonding": 3, "is_polar": false, "nearest_neighbours_Å": {"Co–N": 1.91, "Ta–N": 2.05, "Ca–N": 2.34}, "neighbours": {"Ca": "8 N (2 at 2.34, 4 at 2.54 and 2 at 2.94 Å) and 3 Co (1 at 2.85 and 2 at 2.90 Å)", "Co": "4 N (2 at 1.91 and 2 at 1.93 Å) and 4 Ta at 2.63 Å [CoN₄ tetrahedron]", "Ta": "6 N at 2.05 to 2.24 Å, 2 Co at 2.63 Å and 5 Ta (1 at 3.02, 2 at 3.11 and 2 at 3.20 Å) [TaN₆ octahedron, angles 83 to 95°]", "N1": "4 Ta at 2.17 Å and 2 Ca at 2.94 Å", "N2": "2 Co at 1.91 Å (109° apart), 2 Ta at 2.24 Å and 2 Ca at 2.34 Å", "N3": "1 Co at 1.93 Å, 3 Ta (1 at 2.05 and 2 at 2.22 Å) and 2 Ca at 2.54 Å"}, "shortest_distances_of_other_pairs_Å": {"Ca–Ca": 3.11, "Co–Co": 3.11, "Ca–Ta": 3.47}, "lowest_mixture_of_other_formulas": [{"formula": "CaTa2N4", "space_group": "Cmcm", "share_of_atoms": 0.875, "formation_energy_eV_per_atom": -1.394, "structure_is_from": "OQMD"}, {"formula": "Co", "share_of_atoms": 0.125}], "energy_above_that_mixture_meV_per_atom": 126}, "notes_on_the_results": {"notes": ["The states at the Fermi level are averaged over about 0.1 eV. Its bands overlap so little that this average may be what gives it most of them, so they and the Sommerfeld coefficient are only rough.", "Through its 8 N, Ca shares faces with 2 Ca, edges with 3 Co and 10 Ta, and corners with 2 Ca, 2 Co and 4 Ta. Through its 4 N, Co shares edges with 3 Ca and 4 Ta, and corners with 2 Ca, 2 Co (Co–N–Co 109°) and 2 Ta. Through its 6 N, Ta shares edges with 5 Ca, 2 Co and 5 Ta, and corners with 2 Ca, 1 Co and 3 Ta (Ta–N–Ta 139 to 180°).", "The formation energy is relative to fcc Ca, ferromagnetic fcc Co (lower in r²SCAN than its usual form), bcc Ta and N₂ molecules.", "It has no gap, as the valence and conduction bands overlap, by at least 0.04 eV.", "With spin–orbit coupling it has no gap, as the valence and conduction bands touch. Without it there is none, as they overlap by at least 0.04 eV.", "Its bands, in r²SCAN, touch or overlap only slightly, and that functional can close a real gap."]}, "run_times": {"relaxation_and_ground_state": ["The learned potential PET-OMat, first guess at the structure, which DFT may not use (16 atoms): 9 s on 4 vCPUs (Intel Xeon).", "r²SCAN single point, 2 runs (16 atoms): 16 s (192 k-points, light settings) and 18 s (80 k-points, spin-polarised) on 4 vCPUs (AMD EPYC).", "r²SCAN single point, 19 runs (spin-polarised): from 9 s (16 atoms, 192 k-points, light settings) to 61 s (64 atoms, 48 k-points, light settings) on 16 vCPUs, summing to 8.8 min.", "r²SCAN relaxation, 3 runs (16 atoms): from 14 s (240 k-points, 8 steps) to 25 s (240 k-points, spin-polarised, 7 steps) on 16 vCPUs (AMD EPYC), summing to 59 s.", "r²SCAN single point with band energies, 4 runs (16 atoms, 576 k-points, spin-polarised): from 33 s (bands at 20 k-points) to 85 s (bands at 741 k-points) on 16 vCPUs (AMD EPYC), summing to 3.6 min.", "r²SCAN single point with density of states (16 atoms, 96 k-points, 768-point k-mesh for the density of states, spin-polarised): 46 s on 16 vCPUs (AMD EPYC).", "r²SCAN+SOC single point with density of states (16 atoms, 96 k-points, 768-point k-mesh for the density of states): 4.3 min on 16 vCPUs (AMD EPYC).", "r²SCAN+SOC single point with band energies (16 atoms, 96 k-points, bands at 13 k-points): 29 s on 16 vCPUs (AMD EPYC).", "Together these used 5.1 vCPU-hours."]}}